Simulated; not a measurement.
{"formula": "BaRh(PO4)2", "space_group": "C2/m", "property": "shifts of the vibrations at Γ with pressure", "method": {"name": "harmonic modes at Γ, from force constants by displacements in r²SCAN, in cells with 2% less and more volume, with the shape and atoms relaxed, in the same magnetic order", "program": "The DFT code, with our own scripts for the modes and their slopes", "known_error": "In our only test on a metal, Sb, the slope was nearly twice the measured one, while in 14 insulators without moments, half of 62 measured slopes, all under 10 cm⁻¹ per GPa, were met within 0.4."}, "notes": ["A Grüneisen parameter is −d ln ν/d ln V, and a slope is that times the frequency over the bulk modulus, both at zero pressure and 0 K.", "In our tests, two codes' Grüneisen parameters differed by up to 0.15 for lines above 170 cm⁻¹, and mostly by up to 0.4 for those from 90 to 150, and none under 90 was compared. For a line near 90 cm⁻¹ that pressure softens fast, they were −5.9 and −4.4.", "In our tests on 20 non-magnetic metals in r²SCAN, 1.5 times the k-points along each axis changed the highest line's Grüneisen parameter by 3% or less in 18, and by 10 and 14% in the other two.", "The cell's angles change too, so the axes' changes needn't add up to the volume's.", "The k-points can move a metal's low modes far: in our tests a denser mesh raised one by half in one metal, and made a large imaginary one real in another.", "The remaining notes are on the crystal's structure and ground state.", "Without a U, r²SCAN can turn an insulating oxide or halide with moments into a metal.", "r²SCAN can give a metal moments that are too large, or that the real one lacks, and can choose the wrong order."], "caution": "Some of these results are doubtful; see the notes after them.", "values": {"highest_mode_slope_cm-1_per_GPa": 4.2, "highest_mode_gruneisen_parameter": 0.23, "least_gruneisen_parameter_of_modes_from_50_cm-1": -0.03, "modes": [{"frequency_cm-1": 70, "symmetry": "Bu", "allowed_in": "infrared", "gruneisen_parameter": 0.7, "slope_cm-1_per_GPa": 0.8, "kinetic_energy_and_motion": "Ba 67%, Rh 15%"}, {"frequency_cm-1": 75, "symmetry": "Au", "allowed_in": "infrared", "gruneisen_parameter": 4.1, "slope_cm-1_per_GPa": 4.9, "kinetic_energy_and_motion": "Ba 65%, O 18%"}, {"frequency_cm-1": 116, "symmetry": "Bg", "allowed_in": "Raman", "gruneisen_parameter": 2.2, "slope_cm-1_per_GPa": 4.0, "kinetic_energy_and_motion": "O 100%; turns PO₄ groups"}, {"frequency_cm-1": 145, "symmetry": "Bu", "allowed_in": "infrared", "gruneisen_parameter": 2.5, "slope_cm-1_per_GPa": 5.7, "kinetic_energy_and_motion": "Ba 66%, O 19%"}, {"frequency_cm-1": 169, "symmetry": "Ag", "allowed_in": "Raman", "gruneisen_parameter": 1.4, "slope_cm-1_per_GPa": 3.6, "kinetic_energy_and_motion": "O 74%, P 26%; shifts PO₄ groups"}, {"frequency_cm-1": 172, "symmetry": "Au", "allowed_in": "infrared", "gruneisen_parameter": 0.76, "slope_cm-1_per_GPa": 2.1, "kinetic_energy_and_motion": "O 89%; turns PO₄ groups"}, {"frequency_cm-1": 200, "symmetry": "Ag", "allowed_in": "Raman", "gruneisen_parameter": 0.84, "slope_cm-1_per_GPa": 2.6, "kinetic_energy_and_motion": "O 77%, P 23%; shifts PO₄ groups"}, {"frequency_cm-1": 203, "symmetry": "Bu", "allowed_in": "infrared", "gruneisen_parameter": 1.36, "slope_cm-1_per_GPa": 4.3, "kinetic_energy_and_motion": "O 76%, Rh 19%; turns PO₄ groups"}, {"frequency_cm-1": 209, "symmetry": "Bg", "allowed_in": "Raman", "gruneisen_parameter": 1.06, "slope_cm-1_per_GPa": 3.5, "kinetic_energy_and_motion": "O 74%, P 26%; shifts PO₄ groups"}, {"frequency_cm-1": 248, "symmetry": "Au", "allowed_in": "infrared", "gruneisen_parameter": 0.6, "slope_cm-1_per_GPa": 2.4, "kinetic_energy_and_motion": "O 99%; turns PO₄ groups"}, {"frequency_cm-1": 267, "symmetry": "Bg", "allowed_in": "Raman", "gruneisen_parameter": 0.92, "slope_cm-1_per_GPa": 3.9, "kinetic_energy_and_motion": "O 99%; turns PO₄ groups"}, {"frequency_cm-1": 323, "symmetry": "Bu", "allowed_in": "infrared", "gruneisen_parameter": 0.09, "slope_cm-1_per_GPa": 0.5, "kinetic_energy_and_motion": "Rh 51%, O 35%"}, {"frequency_cm-1": 328, "symmetry": "Au", "allowed_in": "infrared", "gruneisen_parameter": 0.75, "slope_cm-1_per_GPa": 3.9, "kinetic_energy_and_motion": "O 52%, Rh 46%"}, {"frequency_cm-1": 367, "symmetry": "Ag", "allowed_in": "Raman", "gruneisen_parameter": 0.84, "slope_cm-1_per_GPa": 4.9, "kinetic_energy_and_motion": "O 83%, P 17%"}, {"frequency_cm-1": 408, "symmetry": "Bu", "allowed_in": "infrared", "gruneisen_parameter": 0.48, "slope_cm-1_per_GPa": 3.1, "kinetic_energy_and_motion": "O 76%; bends PO₄ groups"}, {"frequency_cm-1": 425, "symmetry": "Ag", "allowed_in": "Raman", "gruneisen_parameter": 0.69, "slope_cm-1_per_GPa": 4.6, "kinetic_energy_and_motion": "O 93%; bends PO₄ groups"}, {"frequency_cm-1": 461, "symmetry": "Bg", "allowed_in": "Raman", "gruneisen_parameter": 0.52, "slope_cm-1_per_GPa": 3.8, "kinetic_energy_and_motion": "O 97%; bends PO₄ groups"}, {"frequency_cm-1": 463, "symmetry": "Au", "allowed_in": "infrared", "gruneisen_parameter": 0.55, "slope_cm-1_per_GPa": 4.0, "kinetic_energy_and_motion": "O 87%; bends PO₄ groups"}, {"frequency_cm-1": 464, "symmetry": "Bu", "allowed_in": "infrared", "gruneisen_parameter": 0.6, "slope_cm-1_per_GPa": 4.4, "kinetic_energy_and_motion": "O 54%, Rh 30%, P 15%"}, {"frequency_cm-1": 509, "symmetry": "Ag", "allowed_in": "Raman", "gruneisen_parameter": 0.33, "slope_cm-1_per_GPa": 2.7, "kinetic_energy_and_motion": "O 68%, P 32%; bends PO₄ groups"}, {"frequency_cm-1": 530, "symmetry": "Bu", "allowed_in": "infrared", "gruneisen_parameter": 0.53, "slope_cm-1_per_GPa": 4.4, "kinetic_energy_and_motion": "O 77%, P 19%; bends PO₄ groups"}, {"frequency_cm-1": 543, "symmetry": "Bg", "allowed_in": "Raman", "gruneisen_parameter": 0.21, "slope_cm-1_per_GPa": 1.8, "kinetic_energy_and_motion": "O 65%, P 35%; bends PO₄ groups"}, {"frequency_cm-1": 574, "symmetry": "Au", "allowed_in": "infrared", "gruneisen_parameter": 0.28, "slope_cm-1_per_GPa": 2.5, "kinetic_energy_and_motion": "O 59%, P 31%; bends PO₄ groups"}, {"frequency_cm-1": 644, "symmetry": "Ag", "allowed_in": "Raman", "gruneisen_parameter": 0.51, "slope_cm-1_per_GPa": 5.2, "kinetic_energy_and_motion": "O 76%, P 24%; bends PO₄ groups"}, {"frequency_cm-1": 664, "symmetry": "Bu", "allowed_in": "infrared", "gruneisen_parameter": 0.5, "slope_cm-1_per_GPa": 5.2, "kinetic_energy_and_motion": "O 67%, P 24%; bends PO₄ groups"}, {"frequency_cm-1": 892, "symmetry": "Bg", "allowed_in": "Raman", "gruneisen_parameter": 0.04, "slope_cm-1_per_GPa": 0.6, "kinetic_energy_and_motion": "O 65%, P 35%; stretches P–O antisymmetrically"}, {"frequency_cm-1": 907, "symmetry": "Ag", "allowed_in": "Raman", "gruneisen_parameter": -0.03, "slope_cm-1_per_GPa": -0.4, "kinetic_energy_and_motion": "O 73%, P 27%; stretches P–O antisymmetrically"}, {"frequency_cm-1": 907, "symmetry": "Au", "allowed_in": "infrared", "gruneisen_parameter": 0.41, "slope_cm-1_per_GPa": 5.8, "kinetic_energy_and_motion": "O 65%, P 35%; stretches P–O antisymmetrically"}, {"frequency_cm-1": 934, "symmetry": "Bu", "allowed_in": "infrared", "gruneisen_parameter": 0.26, "slope_cm-1_per_GPa": 3.8, "kinetic_energy_and_motion": "O 75%, P 25%; stretches P–O antisymmetrically"}, {"frequency_cm-1": 983, "symmetry": "Bu", "allowed_in": "infrared", "gruneisen_parameter": 0.06, "slope_cm-1_per_GPa": 0.9, "kinetic_energy_and_motion": "O 91%; stretches P–O"}, {"frequency_cm-1": 984, "symmetry": "Ag", "allowed_in": "Raman", "gruneisen_parameter": 0.14, "slope_cm-1_per_GPa": 2.2, "kinetic_energy_and_motion": "O 100%; stretches P–O symmetrically"}, {"frequency_cm-1": 1085, "symmetry": "Bu", "allowed_in": "infrared", "gruneisen_parameter": 0.26, "slope_cm-1_per_GPa": 4.4, "kinetic_energy_and_motion": "O 59%, P 41%; stretches P–O antisymmetrically"}, {"frequency_cm-1": 1147, "symmetry": "Ag", "allowed_in": "Raman", "gruneisen_parameter": 0.23, "slope_cm-1_per_GPa": 4.2, "kinetic_energy_and_motion": "O 58%, P 42%; stretches P–O antisymmetrically"}], "bulk_modulus_GPa": 63, "percent_change_of_axes_for_1_percent_of_volume": {"a": 0.52, "b": 0.05, "c": 0.39}}, "structure": {"cell": {"a": 8.052, "b": 5.207, "c": 7.771, "beta": 95.46}, "sites": [["Ba", "2a", 0, 0, 0], ["Rh", "2c", 0, 0, 0.5], ["P", "4i", 0.3729, 0, 0.699], ["O", "4i", 0.2424, 0, 0.5419], ["O", "4i", 0.3135, 0, 0.8779], ["O", "8j", 0.0149, 0.258, 0.3136]], "relaxed_in": "r²SCAN", "starting_structure": "a calculated one from the Alexandria database"}, "ground_state": {"method": "r²SCAN", "program": "dft", "energy_above_hull_meV_per_atom": 18, "magnetic_order": "ferromagnetic", "kind_of_order_is_decided_in_this_method": false}, "notes_on_the_results": {"notes": ["If it's really a metal, free electrons largely hide the infrared lines.", "A separate calculation of its harmonic spectrum, by frozen waves, found no imaginary mode at its own wavevectors.", "The remaining notes are on the crystal's structure and ground state.", "The magnetic order is undecided, since the lowest states are too close to rank with confidence.", "The ground state's Fermi level lies about 0.5 eV below a gap of about 1.5 eV, with 1 hole between them for every 12 atoms.", "The ground state leaves out spin–orbit coupling, which is strong on Rh, and can change or remove the moments, and with them the order and any gap."]}, "run_times": {"this_property": ["r²SCAN relaxation in a fixed cell, 7 runs (12 atoms, 576 k-points, spin-polarised): from 42 s (4 steps) to 65 s (6 steps) on 16 vCPUs (AMD EPYC), summing to 6.4 min.", "r²SCAN finite-difference Γ-point phonons with their ground state, 3 runs (12 atoms, 576 k-points, spin-polarised): 22 to 31 min each on 16 vCPUs (Intel Xeon), summing to 83 min.", "Together these used 24 vCPU-hours."]}}